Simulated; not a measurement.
{"formula": "KGeON", "space_group": "Pca2_1", "property": "band gap under pressure", "method": {"name": "r²SCAN, from cells of slightly less and more volume with the shape and atoms relaxed, at 0 K", "program": "dft", "known_error": "In our tests of r²SCAN on nine mostly stiff crystals without moments, the gap's dE/d ln V was on average 1.0 eV from the measured one and its dE/dP 7 meV per GPa, though a soft crystal's error per GPa can be many times that."}, "notes": ["The remaining notes are on the crystal's structure and ground state.", "The gap in r²SCAN is typically 20 to 30% too narrow, by our tests."], "structure": {"cell": {"a": 5.744, "b": 8.073, "c": 5.23}, "sites": [["K", "4a", 0.0461, 0.1372, 0], ["Ge", "4a", 0.091, 0.5949, 0.0302], ["O", "4a", 0.0295, 0.8044, 0.9964], ["N", "4a", 0.127, 0.5413, 0.3748]], "relaxed_in": "r²SCAN", "starting_structure": "a calculated one from the Materials Project"}, "values": {"gap_slope_with_pressure_meV_per_GPa": 77.5, "gap_slope_with_log_volume_eV": -6.31, "least_direct_gap_slope_with_log_volume_eV": -6.28, "hydrostatic_bulk_modulus_GPa": 81.5}, "ground_state": {"method": "r²SCAN", "program": "dft", "energy_above_hull_meV_per_atom": 0, "band_gap_eV": 3.48, "magnetic_order": "none"}, "notes_on_the_results": {"notes": ["With 2% less and more volume (steps of 0.02 in ln V), and the shape and atoms relaxed, the pressure changes by +1.74 and −1.52 GPa, which is a bulk modulus of 81.5 GPa. Each 1% of volume changes a by 0.31%, b by 0.46% and c by 0.24%.", "The r²SCAN gap changes by +128 meV when squeezed and by −125 meV when stretched, so dE/d ln V is −6.31 eV and dE/dP is 77.5 meV per GPa.", "The least direct gap changes by +127 meV when squeezed and by −124 meV when stretched, so its dE/d ln V is −6.28 eV and its dE/dP is 77.1 meV per GPa."]}, "run_times": {"this_property": ["r²SCAN relaxation in a fixed cell, 8 runs (16 atoms, 180 k-points): from 15 s (2 steps) to 29 s (5 steps) on 16 vCPUs (AMD EPYC), summing to 3.0 min.", "r²SCAN single point with band energies, 3 runs (16 atoms, 36 k-points, bands at 61 k-points): 10 to 12 s each on 16 vCPUs (AMD EPYC), summing to 33 s.", "Together these used 57 vCPU-minutes."]}}